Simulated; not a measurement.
{"formula": "TaPd3", "space_group": "I4/mmm", "property": "core-level shift in X-ray photoemission", "of": {"line": "Ta 4f", "reference": "tantalum, in space group 229"}, "method": {"name": "r²SCAN without spin–orbit coupling, with a core electron lifted to the Fermi level on one atom in a supercell of 32 atoms, and the valence electrons relaxed (ΔSCF). Our own script subtracts the reference crystal's result", "program": "VASP 6.6.1", "known_error": "In our tests on 43 lines of metals it missed the measured shifts by 0.3 eV on average, and Pd's and Pt's in intermetallics were about 0.6 too high."}, "notes": ["A positive shift is a higher binding energy than the reference's. The initial-state part is from the level's depth in the ground state, and the screening part is positive where the hole is screened less well than in the reference. Satellites, vibrations and surfaces are left out.", "The level's depth is from the crystal's own cell, and the screening part from two runs of the supercell with the same settings, with the hole and without. There the hole's atom is a species of its own, and the others may have softer PAW files.", "The reference was calculated at its measured structure."], "values": {"binding_energy_from_the_fermi_level_eV": 23.7, "binding_energy_shift_eV": 2.1, "initial_state_part_eV": 2.21, "screening_part_eV": -0.11, "counted_from": "the Fermi level", "reference_counted_from": "the Fermi level"}, "structure": {"cell": {"a": 3.894, "c": 8.007}, "sites": [["Ta", "2a", 0, 0, 0], ["Pd", "2b", 0, 0, 0.5], ["Pd", "4d", 0, 0.5, 0.25]], "relaxed_in": "r²SCAN", "starting_structure": "a measured one from the Crystallography Open Database"}, "ground_state": {"method": "r²SCAN", "program": "our DFT code", "energy_above_hull_meV_per_atom": 0, "magnetic_order": "none"}, "run_times": {"this_property": ["VASP, r²SCAN ground state with its core levels, 2 runs: 19 s (1 atom, 23×23×23 k-mesh) and 90 s (4 atoms, 3,456 k-points) on 16 vCPUs (AMD EPYC).", "VASP, r²SCAN ΔSCF core-level binding energy from a ground state and a core-hole run, 2 runs: 3.5 min (32 atoms, 75 k-points) and 5.0 min (27 atoms, 4×4×4 k-mesh) on 16 vCPUs.", "Together these used 2.7 vCPU-hours.", "Its runs, timed or not, include those on its reference."]}}